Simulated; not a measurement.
{"formula": "Sn3Sb4", "space_group": "P-43m", "property": "effective masses", "method": {"name": "r²SCAN+rVV10 without spin–orbit coupling or phonons, as the bare bands' conductivity masses, averaged over each edge's carriers at 300 K", "program": "The DFT code and BoltzTraP2 26.3.1"}, "notes": ["The distance to the next band is the least at one k-point, among the states within 0.1 eV of the edge.", "Spin–orbit coupling on its heavy atoms can change the masses markedly.", "Coordinates of k are in the reciprocal axes of the conventional cell.", "The remaining notes are on the crystal's structure and ground state.", "The ground state's two gaps alone don't show whether spin–orbit coupling has inverted the bands."], "caution": "Some of these results are doubtful; see the notes after them.", "values": {"electron_mass_mₑ": 0.25, "electron_density_of_states_mass_mₑ": 0.41, "effective_density_of_conduction_states_at_300_K_per_cm3": 6.6e+18, "conduction_bottom_at": "Γ", "distance_to_the_next_conduction_band_eV": 0.0, "hole_mass_mₑ": 0.34, "hole_density_of_states_mass_mₑ": 2.1, "effective_density_of_valence_states_at_300_K_per_cm3": 7.6e+19, "valence_top_at": "near k = (0.17, 0.17, 0)", "distance_to_the_next_valence_band_eV": 0.0}, "structure": {"cell": {"a": 6.211}, "sites": [["Sn", "3c", 0, 0.5, 0.5], ["Sb", "4e", 0.2126, 0.2126, 0.2126]], "relaxed_in": "r²SCAN+rVV10", "starting_structure": "a calculated one from the Alexandria database"}, "ground_state": {"method": "r²SCAN+rVV10", "program": "dft", "energy_above_hull_meV_per_atom": 49, "magnetic_order": "none"}, "notes_on_the_results": {"notes": ["Two bands meet at the conduction bottom, to within 5 meV.", "Spin–orbit coupling may invert these bands, which would make these masses false.", "The gap of these bands, 0.13 eV, is well under HSE06's with spin–orbit coupling, 0.24, so a light band's mass is probably too light.", "The remaining notes are on the crystal's structure and ground state.", "In r²SCAN+rVV10, a gap as narrow as this crystal's is often half the real one, or less."], "on_the_method": {"known_error": "These bands' gap is far from HSE06's, which our tests don't cover, and a light band's mass can then be off by a factor of two or more."}}, "run_times": {"this_property": ["r²SCAN+rVV10 single point with band energies, 2 runs (7 atoms, 5×5×5 k-mesh): 6 s (bands at 1 k-point) and 8 s (bands at 19 k-points) on 4 vCPUs.", "r²SCAN+rVV10 single point with band energies, 5 runs (7 atoms, 5×5×5 k-mesh): from 9 s (bands at 93 k-points) to 23 s (bands at 257 k-points) on 16 vCPUs, summing to 71 s.", "BoltzTraP2, band interpolation and Boltzmann transport (7 atoms, 5 bands, 572 irreducible k-points): 12 s on 4 vCPUs (AMD EPYC).", "Together these used 21 vCPU-minutes."]}}